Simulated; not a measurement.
{"step": "CHCHO* → C2H2* + O*", "face": "Pt(111)", "about": "Part of a network of reactions for the thermal atomic layer deposition of Pt on itself. The slab was cut from the crystal at rev-vdW-DF2's lattice (a = 3.954 Å), and is 6.8 Å thick, with its lowest 50% of atoms held. In rev-vdW-DF2's tests of this slab with Cl, CO and an adatom, a finer k-mesh than the energies' moved an energy of adsorption by up to 0.02 eV (1.5%), a wider cell (where the site was the same) by 0.03 eV (1.7%), and more held layers by 0.04 eV (2.7%), where the percentages are of those energies' mean size.", "method": "Plane-wave PAW DFT in our DFT code. rev-vdW-DF2 made the structures and vibrations, from starts that learned potentials proposed, and r²SCAN+rVV10, optB88-vdW and RPBE are single points on those structures. optB88-vdW is close kin to rev-vdW-DF2, so their agreement shows little, and RPBE has no dispersion, so it binds large fragments too weakly. A star marks what is adsorbed. Each fragment is alone in its cell on a clean face, where a film that grows is crowded and rough. Energies are electronic, with no zero-point energy unless they say so. The slab is Pt76, with its lowest 38 atoms held, in a cell of 1.29 nm² by 22.5 Å, with a dipole correction. Its k-mesh is 2×2 shifted for structures and 3×3 shifted for energies, which are extrapolated from a Gaussian smearing of 0.2 eV. Each energy had a search for lower electronic states. rev-vdW-DF2's also tested for a magnet, and the other methods have spin only where it found one. Wavenumbers are with the slab held still, so by the reduced mass the stretch of a bond to one of its atoms is too low, by up to about half where that atom is much the lighter. Reactants and products are each at their lowest found, and apart, from runs that aren't among those timed here. Atoms count as bonded within 1.22 times the sum of their covalent radii plus 0.1 Å, and hollows of different stacking aren't told apart.", "search": "The learned potential PET-MAD began 18 scans and 40 guesses with the bonds half made, and refined the lowest, which it also tried at 24 other places. Another learned potential climbed from 32 copies of the lowest tops. DFT tried 3 of the lowest paths, and a lower one may exist. Moves between sites and conformers are taken to be faster than the step. One calculator jumped between all these structures, which is the likely cause of any warning on its trajectory's energy.", "known_errors": ["Against 15 barriers of small molecules on Ru, Rh, Ir and NiAl, derived from measurements (three are those of functionals that match molecular beams, one of them RPBE), the mean absolute error was 0.41 eV (46% of the mean size) in rev-vdW-DF2, 0.50 (55%) in r²SCAN+rVV10, 0.35 (39%) in optB88-vdW and 0.16 (18%) in RPBE. On average rev-vdW-DF2 put the 7 from the gas 0.56 eV (77%) too low, the 5 splittings on the surface 0.29 eV (31%) too low and the 3 recombinations 0.28 eV (22%) too high. In rev-vdW-DF2, 29 differences between them of over 0.2 eV (0.87 on average) were 58% off, and 86% had the right sign. So rev-vdW-DF2 missed our pass mark (0.2 eV and 25%, with differences under 50% off and 85% right in sign). RPBE met it. Trends between faces are barely tested. No measured case had a halogen, a precursor or a large ligand, or was on Mo or a silicide.", "A random 162 steps were searched again on PET-MAD alone, about three times as hard and from another seed. In rev-vdW-DF2 its top was over 0.1 eV lower (about 14% of a typical barrier) in 24, and that much higher in 11. Only 10 of the lower ones were converged saddles that lead to the products, and those were at most 0.5 eV lower.", "As a test of the program alone, VASP made r²SCAN+rVV10 single points on the same structures for 1099 steps of smaller fragments without spin. Its barriers differed from our DFT code's by a mean 0.004 eV (0.6% of their mean size), and by at most 0.03."], "outcome": "The top is a saddle that was converged on DFT's forces, with a negative curvature along its mode. DFT relaxations from its two sides gave the structures before and after it. Those could stop at 0.05 eV/Å, so either may be a shelf and no true minimum.", "top_above_the_reactants_eV": {"rev-vdW-DF2": 1.71, "r²SCAN+rVV10": 1.7, "optB88-vdW": 1.76, "RPBE": 1.91, "range": "0.21 eV, 12% of their mean size (0.06 eV without RPBE)"}, "reaction_energy_eV": {"rev-vdW-DF2": 0.4, "r²SCAN+rVV10": 0.22, "optB88-vdW": 0.48, "RPBE": 0.63, "range": "0.41 eV, 95% of their mean size (0.26 eV without RPBE)", "signs": "agree"}, "rates": {"about": "By transition-state theory, at kT/h over the highest in free energy of the top and the two sides, with no tunnelling, diffusion or count of equivalent paths. Where two fragments meet, a constant is per site, and is to be multiplied by both coverages. The adsorbate's atoms vibrate harmonically on a rigid slab, with imaginary modes and those under 50 cm⁻¹ raised to that, which understates the entropy of what is loosely bound.", "°C": [200, 300, 400], "forward": {"rev-vdW-DF2_zero_point_change_to_the_top_eV": -0.09, "rev-vdW-DF2_prefactor_over_the_top_at_300_°C_per_s": "3.1e+12", "log10_rate_constant_per_s": {"rev-vdW-DF2": [-4.8, -1.8, 0.4], "r²SCAN+rVV10": [-4.8, -1.7, 0.4], "optB88-vdW": [-5.4, -2.3, 0.0], "RPBE": [-7.0, -3.6, -1.1], "range": [2.2, 1.9, 1.5], "range_without_RPBE": [0.6, 0.6, 0.4]}}, "backward": {"rev-vdW-DF2_zero_point_change_to_the_top_eV": -0.03, "rev-vdW-DF2_prefactor_over_the_top_at_300_°C_per_s": "7.4e+12", "log10_rate_constant_per_s": {"rev-vdW-DF2": [-0.8, 1.6, 3.3], "r²SCAN+rVV10": [-2.7, 0.1, 2.0], "optB88-vdW": [-0.5, 1.9, 3.5], "RPBE": [-0.5, 1.8, 3.5], "range": [2.2, 1.8, 1.5], "range_without_RPBE": [2.2, 1.8, 1.5]}}}, "in_rev-vdW-DF2": {"apart": {"CHCHO*": "C to 2 Pt; O to 1 Pt", "C2H2*": "C to 2 Pt (×2)", "O*": "O to 3 Pt"}, "along_the_path": {"before": {"eV_against_the_top_on_the_structures_mesh": -1.28, "parting_C3–O5_Å": 1.34, "bonded": "C to 2 Pt; C to 1 Pt; O to 1 Pt"}, "top": {"eV_against_the_top_on_the_structures_mesh": 0.0, "parting_C3–O5_Å": 2.12, "bonded": "C to 2 Pt; C to 1 Pt; O to 2 Pt"}, "after": {"eV_against_the_top_on_the_structures_mesh": -0.97, "parting_C3–O5_Å": 2.79, "bonded": "C to 2 Pt (×2); O to 3 Pt"}}, "at_the_top": {"bonds_to_the_slab_Å": {"C1–Pt(s)": [2.05, 2.09], "C3–Pt(s)": [1.96], "O5–Pt(s)": [1.98, 2.14]}, "own_bonds_Å": {"C1–H2": 1.1, "C1–C3": 1.42, "C3–H4": 1.1}, "bader_charge_e": -0.61, "bader_charges_e": {"C1": -0.13, "H2": 0.09, "C3": -0.01, "H4": 0.11, "O5": -0.67}, "work_function_eV": {"clean": 5.95, "with_it": 5.54}, "d_band_centre_of_the_bonded_atoms_when_clean_eV": -2.18, "largest_move_of_a_slab_atom_Å": 0.27, "wavenumbers_cm-1": "337i 225 284 319 400 460 519 610 753 829 969 1127 1158 3007 3045", "structure_Å": "C1 0.00 0.00 1.61; H2 0.45 -0.52 2.46; C3 -1.10 0.89 1.76; H4 -1.53 1.23 2.71; O5 -2.53 -0.65 1.47; Pt(s) -0.93 -1.21 0.18; Pt(s) 1.27 0.62 0.13; Pt(s) -1.41 1.85 0.08; Pt(s) -3.65 0.15 0.05"}}, "run_times": ["a search for a fragment's poses with the learned potential PET-MAD (81 atoms): 591 s on 16 vCPUs (Intel Xeon).", "a search for a step's saddles with the learned potential PET-MAD (81 atoms): 1,152 s on 16 vCPUs (AMD EPYC).", "rev-vdW-DF2 search for a saddle and its ends in our DFT code, with the learned potential PET-MAD choosing the steps (81 atoms): 2,261 s on 16 vCPUs (Intel Xeon).", "rev-vdW-DF2 relaxation of a slab in our DFT code (76 atoms): 85 s on 16 vCPUs (Intel Xeon).", "rev-vdW-DF2 single point on a slab in our DFT code, with a search for lower electronic states, 3 runs (76 to 81 atoms): 46 to 822 s each on 16 vCPUs (AMD EPYC, Intel Xeon).", "r²SCAN+rVV10 single point on a slab in our DFT code, with a search for lower electronic states, 2 runs (76 to 81 atoms): 208 to 421 s each on 16 vCPUs (AMD EPYC, Intel Xeon).", "optB88-vdW single point on a slab in our DFT code, with a search for lower electronic states, 2 runs (76 to 81 atoms): 68 to 71 s each on 16 vCPUs (AMD EPYC).", "RPBE single point on a slab in our DFT code, with a search for lower electronic states, 2 runs (76 to 81 atoms): 78 to 112 s each on 16 vCPUs (AMD EPYC, Intel Xeon).", "searches for saddles and their ends with a learned potential, and not DFT (81 atoms): 10 s on one shared H100.", "rev-vdW-DF2 force constants of an adsorbate by finite differences in our DFT code (81 atoms): 532 s on 16 vCPUs (AMD EPYC)."]}